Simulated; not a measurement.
{"material": "amorphous SiO₂/largely crystalline HfO₂ with an oxide layer of 50% Ba and 50% Th", "family": "dipole layers between amorphous silica and largely crystalline hafnia", "design": {"dopant": "Ba", "codopant": "Th", "share": 50}, "added_cations_1e14_per_cm2": {"Ba": 3.63, "Th": 3.63}, "method": "Learned potentials made this structure. NEP89 quenched the two films, and PET-MAD relaxed them, and then, with every mass set to 25 u, melted the middle of the stack at 5000 K, held it at 3200 K for 4.5 ps, cooled it to 1400 K in 9 ps and then to 100 K, and relaxed it. r²SCAN at 500 eV (PAW, Γ point, dipole correction) then relaxed it for up to 12 steps, towards 0.12 eV/Å. Atoms tagged 0 stayed where the potentials put them, and those tagged 2 moved as one body. The undoped stacks' and crystalline oxides' values were calculated beforehand in the DFT code, with the same PAW files. A threshold shift is the vacuum step of a blank, which is the same stack with a layer of HfO₂, less this stack's.", "check_against_measurements": "This method missed its check: for six elements, differences between mean shifts were 0.32 V off, where 0.25 was allowed and predicting no change gives 0.44. That supports a large change's direction, and not its size. The other quantities are unchecked. No measured shift was compared for Ba. No measured shift was compared for Th.", "limits": "There is no silicon channel, gate metal or fixed charge, and the layer was put at the interface by hand. The potentials have no explicit long-range electrostatics. PET-MAD's energies favour large dipoles more than r²SCAN's do, so it probably exaggerates differences between layers. The slab's free faces can set its gap. The melt's height is fixed by an assumed volume for each oxide, which the added thickness mostly repeats.", "note": "This is one small glass. Its step scatters from glass to glass by 0.6 to 1.2 V, depending on the layer, so only the mean of many is a prediction. A state's shares are as the DFT code divides it among the atoms, and another division would give other shares.", "zero_of_the_shifts": "The blank only adds HfO₂ to HfO₂, which should shift nothing, yet its vacuum step lies 0.26 ± 0.05 V from that of the stack with no layer, for an unknown cause. So the zero of these shifts is unsure by about that much, and those from the blank were mostly more negative than the measured ones.", "threshold_shift_of_all_cells_V": {"mean": -1.018, "standard_error": 0.074, "cells": 128, "mean_from_the_stack_with_no_layer": -0.753}, "r2SCAN": {"vacuum_step_hafnia_less_silica_eV": -0.539, "slab_gap_eV": 3.949, "highest_filled_state_shares": {"Si": 0.0, "O": 0.95, "Hf": 0.04, "Ba": 0.0, "Th": 0.01}, "lowest_empty_state_shares": {"Si": 0.09, "O": 0.6, "Hf": 0.02, "Ba": 0.24, "Th": 0.05}, "threshold_shift_V": -1.483, "largest_force_left_eV_per_angstrom": 0.107, "dopants": {"Ba": {"effective_coordination_number": 4.18, "oxygen_bond_angstrom": 2.619, "share_of_its_oxygens_on_Si": 0.44, "share_of_its_oxygens_on_Hf": 0.5}, "Th": {"effective_coordination_number": 5.9, "oxygen_bond_angstrom": 2.347, "share_of_its_oxygens_on_Si": 0.2, "share_of_its_oxygens_on_Hf": 0.75}}, "Si_O_Si_bridges": 44, "oxygens_on_one_Si": 8, "O_O_bonds": 0}, "structure_from_the_learned_potentials": {"cell_angstrom": [10.5, 10.5, 30.0], "elements": "Si O O Si O O Si O O O O O O O O O O O Si Si O Si O O O O Si Si O O Si O O Si Si O Si O Si Si O O O O Si Si O O O O O O O Si Si O O O Si Si Si O O Si O O O Si O O O Si O Hf Hf O Hf O O O Hf O O Hf O O O O O O Hf Hf Hf O O O O Hf O Hf Hf O O Hf Hf O O Hf O Hf Hf O Hf O Hf O Hf O O O O O Hf O O Hf O O O Hf O O O O O O O O O O O Hf O Hf Ba Ba O O O Th O Th Th O Ba Th O O O O O O Ba O", "tags": "11011001011100100110111101100100010001010000011110010010001101101000101011122212211221222112121122221112122112222112111122112212112121122122111211111111111111111111", "positions_angstrom": [[5.185, 8.768, 11.14], [3.203, 6.736, 9.908], [6.627, 9.704, 5.537], [9.332, 0.476, 10.84], [7.975, 6.359, 12.173], [6.718, 4.893, 7.731], [4.509, 2.993, 8.444], [5.882, 2.944, 9.342], [7.6, 8.615, 7.829], [2.063, 0.394, 12.415], [2.434, 3.123, 12.794], [8.834, 9.918, 9.722], [5.556, 5.339, 5.394], [1.045, 4.351, 6.055], [4.372, 9.679, 9.999], [8.348, 3.036, 8.394], [1.243, 9.675, 5.668], [7.378, 5.002, 10.165], [1.432, 4.353, 12.345], [0.204, 8.68, 6.445], [4.087, 7.841, 12.013], [5.27, 0.594, 13.212], [1.6, 8.295, 11.651], [3.878, 3.442, 17.131], [4.457, 6.346, 7.514], [8.225, 1.371, 11.505], [2.732, 7.143, 11.396], [7.862, 9.688, 6.614], [9.864, 2.401, 6.358], [0.619, 3.906, 10.994], [4.021, 10.445, 8.554], [7.293, 3.114, 5.946], [2.915, 6.08, 5.421], [0.931, 2.655, 9.942], [3.371, 5.82, 8.576], [4.822, 3.277, 6.865], [7.117, 3.914, 8.975], [10.11, 10.021, 11.937], [1.555, 5.878, 6.31], [7.601, 6.616, 10.655], [3.652, 4.265, 8.994], [3.831, 10.454, 5.434], [1.917, 5.953, 7.892], [3.85, 1.557, 8.643], [6.113, 4.17, 6.392], [2.848, 1.748, 11.961], [6.315, 7.713, 10.57], [0.345, 4.495, 13.573], [5.752, 9.782, 12.299], [1.891, 1.73, 6.286], [5.171, 9.845, 7.572], [2.364, 2.107, 10.472], [8.015, 0.734, 7.103], [0.844, 2.901, 6.791], [0.827, 4.296, 15.177], [9.223, 9.119, 5.936], [2.683, 10.059, 7.718], [0.941, 3.118, 8.404], [1.052, 9.607, 12.512], [9.033, 8.62, 8.806], [2.395, 0.167, 6.232], [2.232, 5.77, 12.152], [7.431, 7.162, 16.201], [8.362, 2.306, 6.924], [0.862, 9.16, 14.055], [4.749, 7.971, 5.515], [0.517, 7.113, 6.053], [4.431, 6.442, 5.9], [8.808, 7.265, 9.701], [0.293, 8.938, 8.052], [10.422, 1.439, 10.111], [5.069, 9.499, 5.973], [0.176, 0.327, 20.895], [6.61, 2.128, 20.482], [9.204, 0.354, 19.265], [3.767, 9.083, 22.786], [4.884, 7.335, 23.075], [6.249, 0.332, 24.548], [5.108, 7.364, 20.953], [3.765, 5.589, 22.787], [4.882, 0.334, 23.073], [7.642, 3.85, 20.363], [10.23, 4.787, 16.277], [7.548, 9.078, 24.176], [3.767, 2.086, 22.785], [8.707, 10.023, 15.109], [9.017, 5.581, 22.787], [6.293, 2.078, 22.589], [8.692, 0.328, 24.598], [2.641, 1.792, 19.178], [1.261, 6.192, 17.202], [2.299, 9.082, 24.18], [0.99, 5.516, 20.428], [3.443, 3.836, 24.599], [1.987, 5.434, 15.45], [2.386, 3.875, 20.763], [8.692, 3.826, 24.597], [4.882, 3.837, 23.073], [8.697, 7.33, 24.604], [7.544, 2.077, 24.174], [0.023, 9.823, 16.025], [7.532, 7.341, 20.211], [5.146, 0.291, 20.867], [2.296, 2.084, 24.175], [3.83, 7.527, 19.256], [1.0, 3.834, 24.549], [9.019, 9.078, 22.786], [1.03, 8.865, 20.491], [2.078, 5.013, 18.613], [10.136, 7.33, 23.078], [10.132, 3.829, 23.074], [1.048, 9.073, 22.596], [7.547, 5.579, 24.176], [7.712, 1.774, 18.669], [6.561, 9.114, 20.437], [3.448, 7.336, 24.606], [4.162, 0.363, 19.041], [4.8, 5.631, 18.993], [1.251, 2.776, 15.403], [0.05, 7.859, 16.504], [6.295, 9.076, 22.592], [6.255, 7.33, 24.549], [3.744, 3.745, 19.228], [10.249, 5.888, 18.694], [6.25, 3.833, 24.547], [2.296, 5.585, 24.179], [2.28, 7.135, 20.429], [1.043, 2.078, 22.591], [5.127, 3.9, 20.936], [1.137, 2.268, 20.51], [6.294, 5.58, 22.591], [7.665, 9.558, 18.556], [1.045, 5.578, 22.593], [10.349, 3.872, 20.929], [5.169, 2.209, 19.117], [3.443, 0.336, 24.598], [9.016, 2.077, 22.783], [9.511, 0.575, 17.199], [1.005, 7.329, 24.554], [1.001, 0.334, 24.549], [2.727, 9.461, 19.541], [6.422, 5.553, 20.361], [7.771, 0.328, 20.785], [10.133, 0.328, 23.074], [8.786, 7.651, 14.082], [7.945, 3.289, 12.78], [6.419, 1.388, 14.025], [7.389, 5.426, 18.415], [4.774, 0.528, 17.096], [8.542, 7.483, 18.068], [10.281, 9.105, 18.954], [3.18, 1.74, 15.942], [8.912, 3.734, 18.221], [2.94, 7.34, 17.403], [3.262, 8.474, 15.095], [7.307, 0.85, 16.394], [10.312, 2.142, 19.034], [1.905, 10.466, 16.297], [7.677, 3.016, 16.303], [4.146, 0.201, 14.321], [5.186, 8.985, 18.907], [4.443, 1.576, 12.142], [5.758, 5.176, 16.528], [10.363, 7.259, 21.011]]}, "structure_after_r2SCAN": {"cell_angstrom": [10.5, 10.5, 30.0], "elements": "Si O O Si O O Si O O O O O O O O O O O Si Si O Si O O O O Si Si O O Si O O Si Si O Si O Si Si O O O O Si Si O O O O O O O Si Si O O O Si Si Si O O Si O O O Si O O O Si O Hf Hf O Hf O O O Hf O O Hf O O O O O O Hf Hf Hf O O O O Hf O Hf Hf O O Hf Hf O O Hf O Hf Hf O Hf O Hf O Hf O O O O O Hf O O Hf O O O Hf O O O O O O O O O O O Hf O Hf Ba Ba O O O Th O Th Th O Ba Th O O O O O O Ba O", "tags": "11011001011100100110111101100100010001010000011110010010001101101000101011122212211221222112121122221112122112222112111122112212112121122122111211111111111111111111", "positions_angstrom": [[5.235, 8.774, 11.087], [3.255, 6.796, 9.857], [6.627, 9.704, 5.537], [9.401, 0.506, 10.844], [7.984, 6.348, 12.164], [6.718, 4.893, 7.731], [4.509, 2.993, 8.444], [5.88, 2.949, 9.326], [7.6, 8.615, 7.829], [2.175, 0.545, 12.374], [2.645, 3.303, 12.623], [8.863, 9.904, 9.77], [5.556, 5.339, 5.394], [1.045, 4.351, 6.055], [4.37, 9.667, 9.975], [8.348, 3.036, 8.394], [1.243, 9.675, 5.668], [7.397, 5.007, 10.144], [1.523, 4.423, 12.202], [0.204, 8.68, 6.445], [4.143, 7.86, 11.978], [5.421, 0.68, 13.062], [1.699, 8.466, 11.52], [4.338, 3.457, 16.83], [4.457, 6.346, 7.514], [8.338, 1.473, 11.468], [2.764, 7.252, 11.322], [7.862, 9.688, 6.614], [9.864, 2.401, 6.358], [0.665, 3.922, 10.908], [4.021, 10.445, 8.554], [7.293, 3.114, 5.946], [2.915, 6.08, 5.421], [0.98, 2.635, 9.922], [3.371, 5.82, 8.576], [4.822, 3.277, 6.865], [7.117, 3.914, 8.975], [10.21, 10.102, 11.969], [1.555, 5.878, 6.31], [7.621, 6.604, 10.645], [3.652, 4.265, 8.994], [3.831, 10.454, 5.434], [1.917, 5.953, 7.892], [3.85, 1.557, 8.643], [6.113, 4.17, 6.392], [2.996, 1.862, 11.887], [6.338, 7.7, 10.521], [0.438, 4.46, 13.432], [5.826, 9.809, 12.201], [1.891, 1.73, 6.286], [5.171, 9.845, 7.572], [2.435, 2.149, 10.412], [8.015, 0.734, 7.103], [0.844, 2.901, 6.791], [1.087, 4.176, 14.953], [9.223, 9.119, 5.936], [2.683, 10.059, 7.718], [0.941, 3.118, 8.404], [1.201, 9.743, 12.472], [9.04, 8.628, 8.824], [2.395, 0.167, 6.232], [2.176, 5.907, 12.04], [7.852, 7.012, 15.867], [8.362, 2.306, 6.924], [1.135, 9.235, 13.998], [4.749, 7.971, 5.515], [0.517, 7.113, 6.053], [4.431, 6.442, 5.9], [8.835, 7.257, 9.692], [0.293, 8.938, 8.052], [10.519, 1.381, 10.052], [5.069, 9.499, 5.973], [0.633, 0.244, 20.539], [7.055, 2.081, 20.165], [9.648, 0.343, 18.934], [4.256, 9.022, 22.443], [5.374, 7.273, 22.732], [6.739, 0.27, 24.204], [5.572, 7.298, 20.613], [4.255, 5.527, 22.444], [5.371, 0.272, 22.729], [8.104, 3.79, 20.035], [10.545, 4.707, 16.07], [8.037, 9.016, 23.833], [4.256, 2.024, 22.442], [8.998, 9.705, 15.163], [9.507, 5.519, 22.444], [6.783, 2.016, 22.246], [9.181, 0.266, 24.255], [3.069, 1.72, 18.712], [1.686, 6.085, 16.912], [2.789, 9.02, 23.837], [1.422, 5.454, 20.095], [3.932, 3.774, 24.256], [2.303, 5.258, 15.151], [2.874, 3.777, 20.448], [9.181, 3.765, 24.254], [5.371, 3.775, 22.73], [9.186, 7.268, 24.261], [8.034, 2.015, 23.83], [0.405, 9.718, 16.055], [7.994, 7.281, 19.873], [5.624, 0.216, 20.542], [2.786, 2.022, 23.832], [4.292, 7.463, 18.945], [1.49, 3.773, 24.206], [9.508, 9.016, 22.443], [1.465, 8.816, 20.111], [2.474, 4.882, 18.315], [10.625, 7.268, 22.735], [10.621, 3.768, 22.73], [1.537, 9.011, 22.252], [8.036, 5.517, 23.833], [8.106, 1.717, 18.364], [7.046, 9.058, 20.108], [3.938, 7.275, 24.263], [4.626, 0.276, 18.743], [5.239, 5.572, 18.669], [1.475, 2.648, 15.146], [0.452, 7.654, 16.237], [6.785, 9.014, 22.248], [6.744, 7.268, 24.206], [4.218, 3.709, 18.919], [10.664, 5.832, 18.403], [6.74, 3.771, 24.204], [2.786, 5.523, 23.836], [2.713, 7.073, 20.07], [1.533, 2.016, 22.248], [5.607, 3.848, 20.602], [1.617, 2.21, 20.168], [6.784, 5.518, 22.248], [8.151, 9.489, 18.247], [1.534, 5.516, 22.25], [10.833, 3.801, 20.606], [5.584, 2.133, 18.824], [3.932, 0.274, 24.254], [9.506, 2.015, 22.44], [9.9, 0.746, 16.868], [1.495, 7.267, 24.211], [1.49, 0.272, 24.205], [3.206, 9.396, 19.268], [6.887, 5.496, 20.025], [8.251, 0.278, 20.474], [10.622, 0.267, 22.73], [9.335, 7.532, 13.876], [8.185, 3.372, 12.888], [6.648, 1.363, 13.847], [7.813, 5.357, 18.075], [5.211, 0.442, 16.802], [8.944, 7.38, 17.706], [10.832, 9.189, 18.392], [3.396, 1.709, 15.938], [9.307, 3.644, 17.883], [3.372, 7.218, 17.102], [3.669, 8.536, 14.912], [7.65, 0.76, 16.135], [10.758, 2.107, 18.746], [2.294, 10.309, 16.236], [8.02, 2.974, 15.94], [4.286, 0.356, 14.165], [5.656, 8.919, 18.572], [4.598, 1.662, 11.991], [6.166, 5.121, 16.129], [10.809, 7.244, 20.638]]}, "run_times": ["melt and quench of 2 cells with the learned potential PET-MAD, 64 runs (164 atoms): 2,105 to 6,146 s each on 4 vCPUs (AMD EPYC, Intel Xeon).", "r²SCAN relaxation, 128 runs (164 atoms): 163 to 2,644 s each on 16 vCPUs (AMD EPYC, Intel Xeon).", "HSE06 single point, 4 runs (164 atoms): 470 to 730 s each on 16 vCPUs (AMD EPYC, Intel Xeon)."]}